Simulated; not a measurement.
{"formula": "MgRh2", "space_group": "Cm", "property": "relaxed structure and formation energy", "method": {"name": "r²SCAN", "program": "dft", "known_error": "On alloys and other crystals with few anions or none in our tests, it missed measured formation enthalpies by 0.05 eV per atom and volumes by 1.5% on average. Its competing phases and elements may have used any of our builds. Put on one zero, their energies agreed within 0.13 meV per atom in nine of ten, but about one magnetic run in fifty ended in another state."}, "notes": ["A learned potential took the relaxation's first steps, and DFT finished it. No distortion of lower symmetry was looked for, except any that an order of spins or orbitals brings, so the crystal may be unstable against one.", "The hull is built from a list of measured and predicted phases of these elements, in the same method. Most of those were relaxed by a learned potential and then loosely by DFT, which in a few left the potential's cell as it was.", "In our tests the cohesive energies of 22 transition metals missed by 0.4 eV per atom on average, and a compound carries its elements' errors in proportion.", "The states at the Fermi level are averaged over about 0.1 eV.", "A label such as Mg1 counts that element's sites, in the structure's order.", "The formation energy is relative to hcp Mg and fcc Rh."], "structure": {"cell": {"a": 9.83, "b": 2.79, "c": 6.505, "beta": 103.2}, "sites": [["Mg", "2a", 0, 0, 0], ["Mg", "2a", 0.3156, 0, 0.6391], ["Rh", "2a", 0.044, 0, 0.5988], ["Rh", "2a", 0.375, 0, 0.2647], ["Rh", "2a", 0.6524, 0, 0.317], ["Rh", "2a", 0.718, 0, 0.9316]], "relaxed_in": "r²SCAN", "before_relaxation": {"source": "a calculated one from the Alexandria database", "space_group": "Cm", "cell": {"a": 9.938, "b": 2.806, "c": 6.572, "beta": 103}, "sites": [["Mg", "2a", 0, 0, 0], ["Mg", "2a", 0.3158, 0, 0.6395], ["Rh", "2a", 0.0444, 0, 0.6014], ["Rh", "2a", 0.3758, 0, 0.2659], ["Rh", "2a", 0.6524, 0, 0.3177], ["Rh", "2a", 0.7188, 0, 0.9323]]}}, "values": {"formation_energy_eV_per_atom": -0.254, "energy_above_hull_meV_per_atom": 79, "cohesive_energy_eV_per_atom": 4.45, "band_gap_eV": 0.0, "states_at_fermi_level_per_eV_per_atom": 0.81, "unenhanced_sommerfeld_coefficient_mJ_per_K2_per_mol_of_atoms": 1.91, "density_g_per_cm3": 8.8, "volume_Å3_per_atom": 14.47, "magnetic_order": "none", "dimensions_of_bonding": 3, "is_polar": true, "nearest_neighbours_Å": {"Mg–Rh": 2.62}, "neighbours": {"Mg1": "8 Rh at 2.65 to 2.74 Å and 4 Mg (2 at 2.79 and 2 at 2.97 Å) [anticuboctahedron]", "Mg2": "8 Rh at 2.62 to 2.72 Å and 4 Mg (2 at 2.79 and 2 at 2.97 Å) [anticuboctahedron]", "Rh1": "4 Mg (1 at 2.62, 2 at 2.71 and 1 at 2.74 Å) and 8 Rh (2 at 2.71, 4 at 2.79 and 2 at 2.80 Å) [anticuboctahedron]", "Rh2": "3 Mg (1 at 2.63 and 2 at 2.72 Å) and 9 Rh at 2.67 to 2.79 Å [anticuboctahedron]", "Rh3": "4 Mg (2 at 2.65 and 2 at 2.72 Å) and 8 Rh at 2.67 to 2.79 Å [anticuboctahedron]", "Rh4": "5 Mg (2 at 2.68, 1 at 2.70 and 2 at 2.71 Å) and 7 Rh at 2.73 to 2.80 Å [anticuboctahedron]"}, "lowest_mixture_of_other_formulas": [{"formula": "MgRh3", "space_group": "Imm2", "share_of_atoms": 0.667, "formation_energy_eV_per_atom": -0.267, "structure_is_from": "the Materials Project"}, {"formula": "MgRh", "space_group": "Pm-3m", "share_of_atoms": 0.333, "formation_energy_eV_per_atom": -0.467, "structure_is_from": "the Materials Project"}], "energy_above_that_mixture_meV_per_atom": 79}, "notes_on_the_results": {"notes": ["Another structure of this formula, one built by analogy with a form of MgIr₂, in space group P6_3/mmc, lies 60 meV per atom below the crystal. That structure has a formation energy of −0.314 eV per atom and 15.7 Å³ per atom, and is listed with 12 atoms in its primitive cell. On its own mesh of k-points, that structure's gap is zero in r²SCAN.", "No lower state came from starting with parallel or opposed spins."]}, "run_times": {"relaxation_and_ground_state": ["The learned potential PET-MAD, first guess at the structure, which DFT may not use (6 atoms): 15 s on 4 vCPUs (AMD EPYC).", "r²SCAN single point, 12 runs (6 atoms): from 22 s (120 k-points, spin-polarised) to 71 s (1,120 k-points) on 4 vCPUs (Intel Xeon), summing to 9.2 min.", "r²SCAN relaxation (6 atoms, 480 k-points, 5 steps): 14 s on 16 vCPUs (Intel Xeon).", "r²SCAN single point with band energies (6 atoms, 480 k-points, bands at 676 k-points): 16 s on 16 vCPUs (Intel Xeon).", "Together these used 46 vCPU-minutes."]}}